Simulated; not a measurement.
{"formula": "Y5Mg5Fe4Al12Si6", "space_group": "P4/mmm", "property": "orbital make-up of the electronic states", "method": {"name": "r²SCAN, with Löwdin's projections of the states", "program": "our DFT code", "known_error": "In our tests on 61 crystals, our DFT code and VASP agreed within 0.05 eV on a centre and 1 point on a share nine times in ten, but another choice of orbitals often changes a share by 10 to 60% of itself, and typically moves a centre by 0.1 eV, or by 0.3 for an early metal's d and 0.7 for a metal's p."}, "notes": ["Our DFT code projects the states on free atoms' orbitals, made orthogonal by Löwdin's method, and our own script averages over energy, so counts and shares are approximate.", "A shell's centre is the mean energy of the middle 80% of its filled states, over all its element's atoms, and its marks are the means around their 10% and 90% points. Its count includes its share of the bonds, so a formally empty shell has one too.", "Energies are from the Fermi level, and states are counted down to −12 eV, or −17 for Y 4d, Al 3p and Si 3p. A shell may have gaps between its marks, so its centre is a mean and needn't be a level. Weight in a distant band can pull a mark far out, and the centre too.", "Densities of states are of both spins, and are converged to about 5%, except beside narrow peaks and in dips. Those at the Fermi level are averaged over about 0.1 eV, so beside a steep edge they take in its tail.", "The rest of the states lies in shells that aren't named, such as most elements' outer s, or in no orbital, as between the atoms. Most metals' empty p shells aren't projected on, so their neighbours' counts and shares take in part of that weight.", "The d shell of Y is wide enough to take in part of the neighbours' states, so its weight in the filled states and at the Fermi level can be too high.", "The remaining notes are on the crystal's structure and ground state.", "r²SCAN puts the magnetic metals Cr, Fe and Co too low in energy beside many of their compounds, so one that has been made can seem unstable, most of all where that element is among its competing phases.", "r²SCAN can give a metal moments that are too large, or that the real one lacks, and can choose the wrong order."], "structure": {"cell": {"a": 11.879, "c": 3.982}, "sites": [["Y", "1a", 0, 0, 0], ["Y", "4n", 0.2528, 0.5, 0], ["Mg", "1d", 0.5, 0.5, 0.5], ["Mg", "4j", 0.2027, 0.2027, 0], ["Fe", "4l", 0.3066, 0, 0], ["Al", "4k", 0.331, 0.331, 0.5], ["Al", "8q", 0.1127, 0.3731, 0.5], ["Si", "2f", 0, 0.5, 0], ["Si", "4m", 0.1914, 0, 0.5]], "relaxed_in": "r²SCAN", "starting_structure": "a calculated one from the Alexandria database"}, "values": {"filled_shells": {"Y 4d": {"electrons_per_atom": 2.5, "centre_eV": -2.47, "lower_mark_eV": -6.0, "upper_mark_eV": -0.5}, "Fe 3d": {"electrons_per_atom": 7.2, "centre_eV": -2.02, "lower_mark_eV": -3.9, "upper_mark_eV": -0.7}, "Al 3p": {"electrons_per_atom": 2.4, "centre_eV": -3.38, "lower_mark_eV": -8.2, "upper_mark_eV": -0.8}, "Si 3p": {"electrons_per_atom": 3.0, "centre_eV": -3.87, "lower_mark_eV": -7.0, "upper_mark_eV": -1.4}}, "states_at_the_fermi_level_per_eV_per_atom": 0.33, "mean_states_per_eV_per_atom_in_ranges_from_the_fermi_level": {"−1.5 to 0 eV": 0.52, "−0.3 to 0 eV": 0.33, "0 to 0.3 eV": 0.3, "0 to 1.5 eV": 0.45}, "shares_at_the_fermi_level_percent": {"Al 3p": 28, "Fe 3d": 26, "Y 4d": 23, "Si 3p": 11, "the rest": 12}, "states_at_the_fermi_level_per_eV_per_atom_of_its_element": {"Y 4d": 0.49, "Fe 3d": 0.69, "Al 3p": 0.25, "Si 3p": 0.19}}, "ground_state": {"method": "r²SCAN", "program": "our DFT code", "energy_above_hull_meV_per_atom": 126, "magnetic_order": "antiferromagnetic"}, "notes_on_the_results": {"notes": ["Within 1.5 eV of the Fermi level the density of states, per eV and atom and averaged over about 0.1 eV, is highest (0.82) at −1.35 eV. Within 1.5 eV of the Fermi level it is lowest (0.27) at +0.25 eV."]}, "run_times": {"this_property": ["Our DFT code, r²SCAN single point with density of states (64 atoms, 45 k-points, 324-point k-mesh for the density of states, spin-polarised): 10 min on 16 vCPUs (Intel Xeon)."]}}